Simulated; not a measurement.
{"formula": "Re2Co21B6", "space_group": "Fm-3m", "property": "orbital make-up of the electronic states", "method": {"name": "r²SCAN, with Löwdin's projections of the states", "program": "our DFT code", "known_error": "In our tests on 61 crystals, our DFT code and VASP agreed within 0.05 eV on a centre and 1 point on a share nine times in ten, but another choice of orbitals often changes a share by 10 to 60% of itself, and typically moves a centre by 0.1 eV, or by 0.3 for an early metal's d and 0.7 for a metal's p."}, "notes": ["Our DFT code projects the states on free atoms' orbitals, made orthogonal by Löwdin's method, and our own script averages over energy, so counts and shares are approximate.", "A shell's centre is the mean energy of the middle 80% of its filled states, over all its element's atoms, and its marks are the means around their 10% and 90% points. Its count includes its share of the bonds, so a formally empty shell has one too.", "Energies are from the Fermi level, and states are counted down to −12 eV, or −17 for B 2p. A shell may have gaps between its marks, so its centre is a mean and needn't be a level. Weight in a distant band can pull a mark far out, and the centre too.", "Densities of states are of both spins, and are converged to about 5%, except beside narrow peaks and in dips. Those at the Fermi level are averaged over about 0.1 eV, so beside a steep edge they take in its tail.", "The rest of the states lies in shells that aren't named, such as most elements' outer s, or in no orbital, as between the atoms. Most metals' empty p shells aren't projected on, so their neighbours' counts and shares take in part of that weight.", "These states are calculated without spin–orbit coupling, which would split Re 5d.", "The remaining notes are on the crystal's structure and ground state.", "r²SCAN puts the magnetic metals Cr, Fe and Co too low in energy beside many of their compounds, so one that has been made can seem unstable, most of all where that element is among its competing phases.", "r²SCAN can give a metal moments that are too large, or that the real one lacks, and can choose the wrong order."], "values": {"filled_shells": {"Re 5d": {"electrons_per_atom": 5.9, "centre_eV": -3.79, "lower_mark_eV": -5.7, "upper_mark_eV": -1.2}, "Co 3d": {"electrons_per_atom": 7.8, "centre_eV": -2.66, "lower_mark_eV": -5.1, "upper_mark_eV": -0.7}, "B 2p": {"electrons_per_atom": 2.8, "centre_eV": -4.83, "lower_mark_eV": -7.0, "upper_mark_eV": -2.2}}, "states_at_the_fermi_level_per_eV_per_atom": 0.95, "mean_states_per_eV_per_atom_in_ranges_from_the_fermi_level": {"−1.5 to 0 eV": 1.05, "−0.3 to 0 eV": 0.69, "0 to 0.3 eV": 0.68, "0 to 1.5 eV": 0.86}, "shares_at_the_fermi_level_percent": {"Co 3d": 87, "Re 5d": 5, "B 2p": 3, "the rest": 6}, "states_at_the_fermi_level_per_eV_per_atom_of_its_element": {"Re 5d": 0.63, "Co 3d": 1.15, "B 2p": 0.13}}, "structure": {"cell": {"a": 10.379}, "sites": [["Re", "8c", 0.25, 0.25, 0.25], ["Co", "4a", 0, 0, 0], ["Co", "32f", 0.3815, 0.3815, 0.3815], ["Co", "48h", 0, 0.1711, 0.1711], ["B", "24e", 0.2755, 0, 0]], "relaxed_in": "r²SCAN", "starting_structure": "a measured one from the Crystallography Open Database"}, "ground_state": {"method": "r²SCAN", "program": "our DFT code", "energy_above_hull_meV_per_atom": 34, "magnetic_order": "ferromagnetic"}, "notes_on_the_results": {"notes": ["Within 1.5 eV of the Fermi level the density of states, per eV and atom and averaged over about 0.1 eV, is highest (1.47) at −1.25 eV. Within 1.5 eV of the Fermi level it is lowest (0.54) at +0.25 eV."]}, "run_times": {"this_property": ["Our DFT code, r²SCAN single point with density of states (29 atoms, 6×6×6 k-mesh, 11×11×11 k-mesh for the density of states, spin-polarised): 4.5 min on 16 vCPUs (AMD EPYC)."]}}